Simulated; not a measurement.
{"formula": "C9H19O5P", "space_group": "P-1", "property": "band gap", "method": {"name": "HSE06, without phonons or spin–orbit coupling, but for the values that name the coupling", "program": "dft", "known_error": "In our tests on crystals of molecules or rare-gas atoms, HSE06's gap was 2 to 4.6 eV narrower than our G₀W₀'s and 3.8 narrower than one measured band gap, though 0.3 above one edge of absorption."}, "notes": ["Coordinates of k are in the reciprocal axes of the conventional cell."], "structure": {"cell": {"a": 6.324, "b": 8.035, "c": 11.1, "alpha": 69.11, "beta": 76.87, "gamma": 82.61}, "sites": [["C", "2i", 0.0224, 0.4053, 0.3334], ["C", "2i", 0.0345, 0.222, 0.438], ["C", "2i", 0.2302, 0.4422, 0.2284], ["C", "2i", 0.2259, 0.2034, 0.5047], ["C", "2i", 0.4278, 0.9154, 0.2108], ["C", "2i", 0.4362, 0.4081, 0.2888], ["C", "2i", 0.4373, 0.232, 0.4032], ["C", "2i", 0.4588, 0.7362, 0.1911], ["C", "2i", 0.4566, 0.5762, 0.3195], ["H", "2i", -0.0068, 0.5081, 0.3794], ["H", "2i", 0.0419, 0.1926, 0.16], ["H", "2i", 0.0273, 0.993, 0.8396], ["H", "2i", 0.0509, 0.1191, 0.3927], ["H", "2i", 0.1181, 0.7994, 0.4897], ["H", "2i", 0.1127, 0.5804, 0.7166], ["H", "2i", 0.2023, 0.3004, 0.556], ["H", "2i", 0.2091, 0.7818, 0.9163], ["H", "2i", 0.2326, 0.0722, 0.5804], ["H", "2i", 0.2234, 0.2516, 0.874], ["H", "2i", 0.2778, 0.9246, 0.2804], ["H", "2i", 0.3632, 0.3419, 0.0856], ["H", "2i", 0.3195, 0.595, 0.395], ["H", "2i", 0.395, 0.4301, 0.6439], ["H", "2i", 0.4227, 0.0238, 0.1179], ["H", "2i", 0.4243, 0.7752, 0.5508], ["H", "2i", 0.425, 0.5971, 0.7897], ["H", "2i", 0.4356, 0.0668, 0.7504], ["H", "2i", 0.4659, 0.123, 0.3631], ["P", "2i", 0.2345, 0.6853, 0.1299], ["O", "2i", 0.0255, 0.7899, 0.1586], ["O", "2i", 0.0825, 0.8771, 0.8295], ["O", "2i", 0.2302, 0.3339, 0.1514], ["O", "2i", 0.3152, 0.702, 0.9832], ["O", "2i", 0.3496, 0.2729, 0.9034]], "relaxed_in": "r²SCAN+rVV10", "starting_structure": "a measured one from the Crystallography Open Database"}, "values": {"band_gap_eV": 6.5, "gap_type": "indirect", "valence_top_at": "zone-boundary point k = (0.5, 0.5, 0.5)", "conduction_bottom_at": "Γ", "least_direct_gap_eV": 6.76, "least_direct_gap_at": "Γ", "band_gap_with_spin_orbit_eV": 6.5}, "ground_state": {"method": "r²SCAN+rVV10", "program": "dft", "energy_above_hull_meV_per_atom": 111, "band_gap_eV": 5.37, "magnetic_order": "none"}, "notes_on_the_results": {"notes": ["Spin–orbit coupling doesn't change the gap in r²SCAN on this structure, and so is taken not to change HSE06's.", "The remaining notes are on the crystal's structure and ground state.", "Its volume ends 7% smaller than in the measured structure from which it began. The calculation leaves out thermal and zero-point expansion."]}, "run_times": {"this_property": ["HSE06 single point with band energies (68 atoms, 12 k-points, bands at 6 k-points): 27 s on 16 vCPUs (AMD EPYC).", "r²SCAN single point, 2 runs (68 atoms): 9 s (24 k-points) and 19 s (90 k-points) on 16 vCPUs (AMD EPYC).", "r²SCAN single point with band energies, 3 runs (68 atoms, 24 k-points): from 11 s (bands at 15 k-points) to 28 s (bands at 29 k-points) on 16 vCPUs, summing to 66 s.", "r²SCAN+SOC single point with band energies (68 atoms, 24 k-points, with a search for the band edges over many further k-points): 28 s on 16 vCPUs (AMD EPYC).", "Together these used 40 vCPU-minutes.", "Of these, the runs added for a study of the band edges with spin–orbit coupling (methods run: r²SCAN, r²SCAN+SOC) used 33 vCPU-minutes.", "A calculation may also rest on runs that weren't added for it."]}}